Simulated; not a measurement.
{"formula": "Bi2CuO4", "space_group": "P4/ncc", "property": "vacancy", "of": {"defect": "Cu vacancy", "charge": 0}, "method": {"name": "r²SCAN supercell, relaxed in a fixed cell", "program": "dft", "known_error": "In 25 pure metals the vacancy's energy was 0.3 eV from the measured one on average and up to 1.1 eV off, and five vacancies other than O's in compounds with a gap were 0.2 to 1.1 eV too low; no alloy or metallic compound was checked, and of magnetic compounds only two oxides, whose O vacancies were 0.3 and 0.9 eV too high."}, "notes": ["Only the neutral defect was calculated, though in a crystal with a gap a charged one may cost less.", "The values leave out spin–orbit coupling.", "The remaining notes are on the crystal's structure and ground state.", "r²SCAN can choose the wrong magnetic order, or give one to a crystal that really has none."], "caution": "The crystal's structure or ground state is in some doubt; see the notes after the results.", "values": {"formation_energy_with_its_atom_put_in_its_element_eV": null, "element_as": null, "change_of_net_moment_muB": null}, "structure": {"origin_choice": 2, "cell": {"a": 8.497, "c": 5.849}, "sites": [["Bi", "8f", 0.0815, 0.9185, 0.25], ["Cu", "4c", 0.25, 0.25, 0.0772], ["O", "16g", 0.0488, 0.1439, 0.0895]], "relaxed_in": "r²SCAN", "starting_structure": "a measured one from the Crystallography Open Database"}, "ground_state": {"method": "r²SCAN", "program": "dft", "energy_above_hull_meV_per_atom": 0, "magnetic_order": "antiferromagnetic"}, "notes_on_the_results": {"notes": ["Its energy isn't settled. It changes the moments of atoms over 5.0 Å away by up to 0.6 μB, so the supercell has left the crystal's magnetic state. In a supercell of 84 atoms that repeats every 10.3 Å, the calculation gave 2.13 eV for the vacancy, against fcc Cu (space group Fm-3m). The cell's net moment changed by 1.00 μB. A lone vacancy's energy in this crystal may be very different, so nothing here counts as a value. A learned potential (PET-OMat) gave DFT its first guess. Two further starting structures for DFT had a new bond between two of the vacancy's anions. Those gave no clearly lower form.", "The remaining notes are on the crystal's structure and ground state.", "Without a U, the gap in r²SCAN of a compound with moments on an open d shell can be several times too narrow."]}, "run_times": {"this_property": ["The learned potential PET-OMat, relaxations of a supercell with a vacancy (83 atoms, 1 defect position): 43 s on 16 vCPUs (AMD EPYC).", "r²SCAN relaxation in a fixed cell, 5 runs (9 k-points, spin-polarised): from 2.3 min (84 atoms, 5 steps) to 8.4 min (83 atoms, 11 steps) on 16 vCPUs (AMD EPYC), summing to 24 min.", "r²SCAN single point, 2 runs (28 atoms, spin-polarised): 59 s (27 k-points) and 91 s (48 k-points) on 4 vCPUs (AMD EPYC).", "r²SCAN single point, 3 runs (83 atoms, spin-polarised): from 2.4 min (16 k-points) to 2.8 min (9 k-points) on 16 vCPUs (AMD EPYC), summing to 8.0 min.", "Together these used 9.0 vCPU-hours.", "Its runs, timed or not, include those on the perfect crystal, but not any shared ones behind its element's energy."]}}